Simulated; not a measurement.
{"formula": "PbTi2O6", "space_group": "C2/m", "property": "point defect", "of": {"defect": "interstitial O"}, "method": {"name": "r²SCAN supercell at one k-point, searched from several starting structures in PBEsol, relaxed in VASP, given its energies by single points in our DFT code, corrected for its size, and set against HSE06's band edges", "program": "VASP 6.6.1 for the supercells' structures, with our DFT code for their energies, our DFT code for the band edges and the permittivity, and pydefect 0.10.1 for the correction", "known_error": "This sort of defect wasn't checked systematically, but donors' levels deeper than 0.1 eV were 0.4 eV from measured ones on average, and anion vacancies' 0.6 eV; formation energies were 0.5 eV off for Schottky and Frenkel pairs, nearly all in halides, and a like calculation of neutral oxygen vacancies was 0.8 eV off. All those tests but the oxygen vacancies' had VASP's energies for the supercells, and not our DFT code's. The cells weren't relaxed again in our DFT code, which would usually change the energies only slightly. A capture's relaxation and emission peak are more sensitive to that."}, "notes": ["Charges from +4 to −2 were calculated, in a supercell of 72 atoms whose images lie 9.8 Å apart. There, at one mean-value k-point, away from Γ, VASP relaxed 22 defect structures with PBEsol, and then, with r²SCAN, the best at each charge that the defect held. A relaxation stops, often at its first step in the second functional, once it is predicted to gain under 4 meV more in the first or 8 meV in the second, and that gain is counted. One that runs out of steps may have up to 50 meV left. The size correction (after Kumagai and Oba) uses a static permittivity of 19 to 50 by axis.", "By these energies the crystal can't form from O₂ at 1000 K and 1 bar (−1.10 eV for O), so, of the growths that its competing phases allow, the one that needs the least of that gas is taken, whether or not it is the best. These energies put the crystal 17 meV per atom above its competing phases of other formulas, which is within the functional's error, so it is taken as level with them, which narrows the chemical potentials' range or fixes them. From its element at 0 K, whatever else that would form, it costs 0.06 eV less.", "The remaining notes are on the crystal's structure and ground state.", "The gap in r²SCAN is typically 20 to 30% too narrow, by our tests."], "values": {"host_band_gap_eV": 2.22, "stable_charges": [4, 3, 2, 1, 0], "transition_levels": [{"charges": "+4/+3", "above_valence_band_eV": 0.48, "below_conduction_band_eV": 1.74}, {"charges": "+3/+2", "above_valence_band_eV": 1.25, "below_conduction_band_eV": 0.98}, {"charges": "+2/+1", "above_valence_band_eV": 1.25, "below_conduction_band_eV": 0.97}, {"charges": "+1/0", "above_valence_band_eV": 1.88, "below_conduction_band_eV": 0.34}], "formation_energy_with_fermi_level_at_valence_band_top_eV": {"+4": -3.12, "+3": -2.63, "+2": -1.38, "+1": -0.13, "0": 1.75, "-1": 4.2, "-2": 6.68}, "formation_energy_with_fermi_level_in_mid_gap_eV": 0.71, "growth_for_these_energies": {"chemical_potentials_from_elements_at_0_K_eV": {"O": -0.06}, "in_equilibrium_with": ["the phases into which the crystal would decompose, in its place", "solid PbO₂ from the Materials Project", "solid TiO₂ from the Materials Project", "solid PbTi₃O₇ from the Materials Project"]}, "unpaired_electrons": {"+4": 0, "+3": 1, "+2": 0, "+1": 1, "0": 0}, "capture_of_a_carrier": {"charge_before": 2, "captures": "hole", "zero_phonon_line_eV": 1.25, "relaxation_energy_eV": null, "mean_phonon_energy_meV": null, "huang_rhys_factor": null, "classical_barrier_to_nonradiative_capture_eV": null, "emission_peak_if_radiative_eV": null, "emission_width_at_300_K_eV": null}}, "structure": {"cell": {"a": 9.827, "b": 3.657, "c": 6.711, "beta": 115.84}, "sites": [["Pb", "2a", 0, 0, 0], ["Ti", "4i", 0.177, 0, 0.6155], ["O", "4i", 0.0156, 0, 0.6932], ["O", "4i", 0.2899, 0, 0.4145], ["O", "4i", 0.3484, 0, 0.8946]], "relaxed_in": "r²SCAN", "starting_structure": "a calculated one, made by putting other elements into a structure from the Materials Project or the Crystallography Open Database and relaxing it with the learned potential PET-OMat"}, "ground_state": {"method": "r²SCAN", "program": "our DFT code", "energy_above_hull_meV_per_atom": 17, "magnetic_order": "none"}, "notes_on_the_results": {"notes": ["Aligned by the mean electrostatic potential, HSE06's valence-band top lies 0.57 eV below r²SCAN's, and its conduction-band bottom 0.27 eV above r²SCAN's, whose gap is 1.38 eV with the supercell's settings. These values leave out spin–orbit coupling, which widens the ground state's gap by 0.02 eV. Unless it is said below, a deep level stays put while those edges move, so its depth changes by that edge's shift.", "The formation energies and levels are from single points in our DFT code with r²SCAN, at the same k-point, on the structures that VASP relaxed: the perfect cell's and the defect's at charges of +4, +3, +2, +1, 0, −1 and −2. The elements' energies are our DFT code's too, as the chemical potentials are. The structures, the spins, the orbitals that decide which states count and the relaxation that follows a capture are VASP's. So are r²SCAN's own gap and band edges above, and the energy by which the perfect crystal traps a carrier, which therefore compares only roughly with the energies here.", "No negative state was found to be stable in the gap (though the crossing (0/−1) lies only 0.22 eV inside the conduction band).", "At a charge of 0, it has 1 O at 1.40 Å. At a charge of +1, with one unpaired electron and 78% of the atoms' spin on two O, it has 1 O at 1.34 Å. At a charge of +2, it has 2 O at 1.40 to 1.50 Å. At a charge of +3, with one unpaired electron and 87% of the atoms' spin on three O, it has 2 O at 1.37 Å, and one O atom has moved 0.9 Å towards it. At a charge of +4, it has 2 O at 1.29 to 1.32 Å, and one O atom has moved 1.2 Å towards it.", "At a charge of +2 the defect can capture a hole from the valence-band top, which frees 1.25 eV. The energy that the atoms then give to phonons is uncertain, since before they move the captured carrier may lie partly in a band, so it isn't given, and nor is what follows from it. Any error in HSE06's gap passes into these energies. The hole is taken from its band's edge, though by this method it first traps itself in this crystal, by 0.36 eV, which would lower the zero-phonon line by as much.", "With the Fermi level less than 0.88 eV above the valence-band top its energy is below zero, so it would form until it had pushed the Fermi level back.", "At a charge of −1 and −2, where it isn't stable, the last carriers may be the band's own, which only so small a cell holds near the defect. The level (+4/+3) lies inside r²SCAN's own valence band, and would leave the gap if it moved with that edge to HSE06's. By this method, the last hole at a charge of +4 is bound hardly more deeply, if at all, than one that traps itself in the perfect crystal, which gains 0.36 eV with its self-interaction avoided. So it may belong or pass to the host, and that charge may not be stable. The charge +2 is stable by only 0.01 eV, which is within this method's error, so it may not be stable at all. Each charge's spin was chosen at a k-point that splits degenerate levels, and in PBEsol unless another came close there, so a higher one may be the true one. Only its likeliest places were calculated, so a lower one may have been missed. Only the nearest neighbours are listed, so longer bonds may be left out."]}, "run_times": {"this_property": ["Our DFT code, r²SCAN single point, 9 runs: from 9 s (9 atoms, 100 k-points) to 64 s (73 atoms, 1 k-point, spin-polarised, charged cell) on 4 vCPUs (Intel Xeon), summing to 3.5 min.", "Our DFT code, HSE06 single point with band energies (9 atoms, 144 k-points, bands at 1 k-point): 53 s on 16 vCPUs (AMD EPYC).", "Our DFT code, r²SCAN single point with band energies (9 atoms, 225 k-points, bands at 4 k-points): 12 s on 4 vCPUs (AMD EPYC).", "Our DFT code, r²SCAN DFPT Γ-point phonons, permittivity and Born charges with their ground state (9 atoms, 144 k-points, further k-points of its own for the field's response): 31 s on 16 vCPUs (AMD EPYC).", "pydefect, finite-size charge corrections, 25 runs: 2 to 3 s each on 4 vCPUs, summing to 51 s.", "Its runs, timed or not, include those on the perfect crystal, and any on an element, but not those behind its hull of competing phases."]}}